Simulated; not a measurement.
{"formula": "K2GeSi6O15", "space_group": "Cc", "property": "relaxed structure and formation energy", "method": {"name": "r²SCAN", "program": "dft", "known_error": "On oxides and halides in our tests, it missed measured formation enthalpies by 0.07 eV per atom and volumes by 1% on average. Its competing phases and elements may have used any of our builds. Put on one zero, their energies agreed within 0.13 meV per atom in nine of ten, but about one magnetic run in fifty ended in another state."}, "notes": ["A learned potential took the relaxation's first steps, and DFT finished it. No distortion of lower symmetry was looked for, except any that an order of spins or orbitals brings, so the crystal may be unstable against one.", "The hull is built from a list of measured and predicted phases of these elements, in the same method. Most of those were relaxed by a learned potential and then loosely by DFT, which in a few left the potential's cell as it was.", "A label such as K1 counts that element's sites, in the structure's order.", "Our list of phases has no other structure of this formula, so none was compared.", "The gap in r²SCAN is typically 20 to 30% too narrow, by our tests."], "values": {"formation_energy_eV_per_atom": -2.796, "energy_above_hull_meV_per_atom": 0, "cohesive_energy_eV_per_atom": 5.97, "band_gap_eV": 5.36, "gap_is_direct": false, "least_direct_gap_eV": 5.48, "density_g_per_cm3": 2.91, "volume_Å3_per_atom": 13.3, "magnetic_order": "none", "dimensions_of_bonding": 3, "is_polar": true, "nearest_neighbours_Å": {"Si–O": 1.58, "Ge–O": 1.86, "K–O": 2.66}, "neighbours": {"K1": "8 O at 2.66 to 3.31 Å [2 more O at 3.44 to 3.49 Å]", "K2": "12 O (7 at 2.72 to 3.06 and 5 at 3.54 to 3.74 Å) and 1 Si at 3.52 Å [2 more O at 3.88 to 3.91 Å]", "Ge": "6 O at 1.86 to 1.91 Å [GeO₆ octahedron, angles 86 to 94°]", "Si1, Si2, Si3, Si4, Si5 and Si6": "4 O at 1.58 to 1.65 Å [SiO₄ tetrahedron, angles 103 to 116°]", "O1": "2 Si at 1.61 Å (173° apart) and 2 K at 3.44 and 3.54 Å", "O2": "2 Si at 1.64 and 1.65 Å (123° apart) and 2 K at 2.98 and 3.01 Å", "O3, O5, O8 and O13": "2 Si at 1.63 to 1.64 Å (123 to 139° apart) and 1 K at 2.86 to 3.03 Å", "O4, O9 and O11": "1 Si at 1.58 to 1.60 Å, 1 Ge at 1.86 to 1.88 Å (Si–O–Ge 128 to 146°) and 1 K at 2.82 to 2.90 Å", "O6": "1 Si at 1.59 Å, 1 Ge at 1.89 Å (Si–O–Ge 131°) and 1 K at 3.31 Å", "O7": "2 Si at 1.63 Å (153° apart) and 1 K at 2.92 Å", "O10 and O15": "2 Si at 1.61 to 1.63 Å (145 to 148° apart)", "O12": "1 Si at 1.59 Å, 1 Ge at 1.88 Å (Si–O–Ge 138°) and 2 K at 2.66 and 3.06 Å", "O14": "1 Si at 1.59 Å, 1 Ge at 1.91 Å (Si–O–Ge 134°) and 2 K at 2.72 and 2.88 Å"}, "shortest_distances_of_other_pairs_Å": {"Si–Si": 2.89, "Ge–Si": 3.13, "K–Si": 3.41, "K–Ge": 3.49}, "lowest_mixture_of_other_formulas": [{"formula": "K2GeSi3O9", "space_group": "P6_3/m", "share_of_atoms": 0.625, "formation_energy_eV_per_atom": -2.656, "structure_is_by_analogy": true}, {"formula": "SiO2", "space_group": "P3_221", "share_of_atoms": 0.375, "formation_energy_eV_per_atom": -3.021, "structure_is_from": "the Materials Project"}], "energy_above_that_mixture_meV_per_atom": -3}, "measured": ["Measured at an unlisted temperature: a = 12.572 Å, b = 7.174 Å, c = 14.788 Å and β = 106.88° (Kristallografiya 37, 70, 1992; COD 1535348). The relaxed volume is the same. In the measured cell, the relaxed fractional coordinates put every atom within 0.05 Å of its measured place.", "Measured: volume 13.29 Å³/atom (diffraction)."], "structure": {"cell": {"a": 12.576, "b": 7.165, "c": 14.807, "beta": 106.89}, "sites": [["K", "4a", 0, 0.0579, 0], ["K", "4a", 0.0365, 0.3134, 0.3067], ["Ge", "4a", 0.2912, 0.2487, 0.8813], ["Si", "4a", 0.0575, 0.2253, 0.7313], ["Si", "4a", 0.2225, 0.4915, 0.5391], ["Si", "4a", 0.2253, 0.0372, 0.2142], ["Si", "4a", 0.2659, 0.0753, 0.5196], ["Si", "4a", 0.3296, 0.4126, 0.2494], ["Si", "4a", 0.4901, 0.0439, 0.0367], ["O", "4a", 0.0317, 0.342, 0.6341], ["O", "4a", 0.096, 0.0158, 0.7082], ["O", "4a", 0.0969, 0.4263, 0.025], ["O", "4a", 0.1494, 0.3325, 0.812], ["O", "4a", 0.2024, 0.2757, 0.5003], ["O", "4a", 0.224, 0.0463, 0.9258], ["O", "4a", 0.2347, 0.0292, 0.1066], ["O", "4a", 0.2353, 0.2547, 0.2484], ["O", "4a", 0.2929, 0.3915, 0.9866], ["O", "4a", 0.2909, 0.4755, 0.6501], ["O", "4a", 0.31, 0.1039, 0.7808], ["O", "4a", 0.3582, 0.4499, 0.8373], ["O", "4a", 0.4004, 0.1137, 0.5488], ["O", "4a", 0.439, 0.176, 0.9485], ["O", "4a", 0.4428, 0.2939, 0.2584]], "relaxed_in": "r²SCAN", "before_relaxation": {"source": "a measured one from the Crystallography Open Database", "space_group": "Cc", "cell": {"a": 12.572, "b": 7.174, "c": 14.788, "beta": 106.88}, "sites": [["K", "4a", 0, 0.0624, 0], ["K", "4a", 0.0364, 0.3155, 0.3079], ["Ge", "4a", 0.292, 0.249, 0.8834], ["Si", "4a", 0.0567, 0.2235, 0.7332], ["Si", "4a", 0.2222, 0.4904, 0.5412], ["Si", "4a", 0.2253, 0.0383, 0.2166], ["Si", "4a", 0.2657, 0.0745, 0.522], ["Si", "4a", 0.3292, 0.4135, 0.2514], ["Si", "4a", 0.4895, 0.0465, 0.0394], ["O", "4a", 0.0304, 0.3401, 0.6372], ["O", "4a", 0.0943, 0.0145, 0.7099], ["O", "4a", 0.0963, 0.4289, 0.0277], ["O", "4a", 0.1481, 0.3305, 0.8139], ["O", "4a", 0.2026, 0.2753, 0.5023], ["O", "4a", 0.2232, 0.0471, 0.9283], ["O", "4a", 0.2338, 0.0303, 0.1087], ["O", "4a", 0.2351, 0.2549, 0.2505], ["O", "4a", 0.2905, 0.3922, 0.9878], ["O", "4a", 0.2917, 0.4759, 0.6521], ["O", "4a", 0.3098, 0.1028, 0.7834], ["O", "4a", 0.3565, 0.4496, 0.839], ["O", "4a", 0.4, 0.1113, 0.5512], ["O", "4a", 0.4379, 0.1775, 0.9514], ["O", "4a", 0.4427, 0.2951, 0.2616]]}}, "notes_on_the_results": {"notes": ["Through its 6 O, Ge shares corners with 6 Si. Through its 4 O, each Si shares corners with 1 Ge and 3 Si (Si–O–Si 123 to 173°). That count leaves out K.", "The formation energy is relative to bcc K, diamond Ge, diamond Si and O₂ molecules.", "The relaxed crystal is itself among the listed phases, one from the Materials Project, and the Materials Project or the COD lists a sample in its space group.", "No moments survive from a start with parallel spins.", "The band gap is indirect, from the zone-boundary point k = (0.5, 0.5, 0) to Γ. The least direct gap lies at Γ. Here k is in the reciprocal axes of the conventional cell."]}, "run_times": {"relaxation_and_ground_state": ["The learned potential PET-MAD, first guess at the structure, which DFT may not use (48 atoms): 26 s on 4 vCPUs (AMD EPYC).", "r²SCAN single point, 2 runs (48 atoms): 13 s (15 k-points, spin-polarised) and 20 s (64 k-points) on 16 vCPUs (AMD EPYC).", "r²SCAN relaxation (48 atoms, 15 k-points, 5 steps): 26 s on 16 vCPUs (AMD EPYC).", "r²SCAN single point with band energies, 2 runs (48 atoms, 15 k-points): 23 s (bands at 23 k-points) and 27 s (bands at 53 k-points) on 16 vCPUs.", "Together these used 31 vCPU-minutes."]}}